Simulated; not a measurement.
{"formula": "In10SnS14", "space_group": "Pm", "property": "relaxed structure and formation energy", "method": {"name": "r²SCAN", "program": "dft", "known_error": "On compounds other than oxides and halides in our tests, it missed measured formation enthalpies by 0.06 eV per atom and volumes by 1.6% on average. Its competing phases and elements may have used any of our builds. Put on one zero, their energies agreed within 0.13 meV per atom in nine of ten, but about one magnetic run in fifty ended in another state."}, "notes": ["The values with spin–orbit coupling rest on a further run, with no atom moved. All the others leave it out.", "The hull is built from a list of measured and predicted phases of these elements, in the same method. Most of those were relaxed by a learned potential and then loosely by DFT, which in a few left the potential's cell as it was.", "A label such as In1 counts that element's sites, in the structure's order.", "The gap in r²SCAN is typically 20 to 30% too narrow, by our tests."], "caution": "Some of these results are doubtful; see the notes after them.", "structure": {"cell": {"a": 9.095, "b": 3.908, "c": 17.085, "beta": 101}, "sites": [["In", "1a", 0, 0, 0], ["In", "1a", -0.016, 0, 0.4886], ["In", "1a", 0.2064, 0, 0.9001], ["In", "1a", 0.3792, 0, 0.1496], ["In", "1a", 0.6779, 0, 0.6202], ["In", "1b", 0.0388, 0.5, 0.6953], ["In", "1b", 0.0978, 0.5, 0.238], ["In", "1b", 0.3504, 0.5, 0.5504], ["In", "1b", 0.6566, 0.5, 0.0471], ["In", "1b", 0.8253, 0.5, 0.2904], ["Sn", "1a", 0.6437, 0, 0.8233], ["S", "1a", 0.1682, 0, 0.6263], ["S", "1a", 0.2742, 0, 0.277], ["S", "1a", 0.4556, 0, 0.0052], ["S", "1a", 0.4779, 0, 0.4972], ["S", "1a", 0.7612, 0, 0.3713], ["S", "1a", 0.8379, 0, 0.1011], ["S", "1a", 0.8843, 0, 0.7513], ["S", "1b", 0.1238, 0.5, 0.4402], ["S", "1b", 0.1702, 0.5, 0.0963], ["S", "1b", 0.2582, 0.5, 0.8172], ["S", "1b", 0.5413, 0.5, 0.6838], ["S", "1b", 0.5716, 0.5, 0.1855], ["S", "1b", 0.7851, 0.5, 0.9212], ["S", "1b", 0.8375, 0.5, 0.5658]], "relaxed_in": "r²SCAN", "before_relaxation": {"source": "a calculated one from the Materials Project", "space_group": "Pm", "cell": {"a": 9.211, "b": 3.928, "c": 17.273, "beta": 102.41}, "sites": [["In", "1a", 0, 0, 0], ["In", "1a", 0.0414, 0, 0.5149], ["In", "1a", 0.2524, 0, 0.9342], ["In", "1a", 0.4187, 0, 0.1725], ["In", "1a", 0.7456, 0, 0.6519], ["In", "1b", 0.0898, 0.5, 0.7237], ["In", "1b", 0.142, 0.5, 0.2503], ["In", "1b", 0.3976, 0.5, 0.586], ["In", "1b", 0.7068, 0.5, 0.0765], ["In", "1b", 0.8815, 0.5, 0.3138], ["Sn", "1a", 0.6035, 0, 0.8424], ["S", "1a", 0.2295, 0, 0.6545], ["S", "1a", 0.3152, 0, 0.299], ["S", "1a", 0.5088, 0, 0.029], ["S", "1a", 0.5328, 0, 0.5363], ["S", "1a", 0.8202, 0, 0.3957], ["S", "1a", 0.896, 0, 0.1226], ["S", "1a", 0.9479, 0, 0.7769], ["S", "1b", 0.1795, 0.5, 0.4684], ["S", "1b", 0.2268, 0.5, 0.1146], ["S", "1b", 0.3116, 0.5, 0.8493], ["S", "1b", 0.5968, 0.5, 0.7225], ["S", "1b", 0.621, 0.5, 0.2103], ["S", "1b", 0.8042, 0.5, 0.9402], ["S", "1b", 0.8918, 0.5, 0.5918]]}}, "values": {"formation_energy_eV_per_atom": -0.708, "energy_above_hull_meV_per_atom": 25, "cohesive_energy_eV_per_atom": 3.45, "band_gap_eV": 1.27, "gap_is_direct": false, "least_direct_gap_eV": 1.44, "density_g_per_cm3": 4.78, "volume_Å3_per_atom": 23.84, "magnetic_order": "none", "formation_energy_with_spin_orbit_eV_per_atom": -0.706, "band_gap_with_spin_orbit_eV": 1.26, "least_direct_gap_with_spin_orbit_eV": 1.43, "dimensions_of_bonding": 3, "is_polar": true, "nearest_neighbours_Å": {"In–S": 2.48, "Sn–S": 2.71}, "neighbours": {"In1": "5 S (1 at 2.48, 2 at 2.82 and 2 at 2.91 Å) and 1 In at 2.77 Å", "In2, In4, In5, In6 and In9": "6 S at 2.50 to 2.83 Å [InS₆ octahedron, uneven bonds, angles 82 to 100°]", "In3 and In7": "3 S at 2.51 to 2.63 Å and 1 In at 2.77 to 2.79 Å [InS₃, with angles of 89, 99, 101 and 102°]", "In8": "6 S (4 at 2.51 to 2.59 and 2 at 3.01 Å)", "In10": "4 S (2 at 2.53, 1 at 2.64 and 1 at 3.36 Å) and 1 In at 2.79 Å [InS₄, all to one side, with angles of 80, 96, 101 and 173°; 2 more S at 3.80 Å]", "Sn": "5 S (1 at 2.71, 2 at 2.73 and 2 at 3.09 Å)", "S1": "5 In (1 at 2.62, 2 at 2.67 and 2 at 3.01 Å)", "S2, S4, S5 and S10": "3 In at 2.50 to 2.59 Å", "S3": "4 In (1 at 2.61, 2 at 2.68 and 1 at 2.69 Å)", "S6": "3 In (1 at 2.48 and 2 at 2.61 Å)", "S7": "3 In (1 at 2.63 and 2 at 2.69 Å) and 1 Sn at 2.71 Å", "S8": "5 In (3 at 2.51 to 2.55 and 2 at 3.36 to 3.42 Å)", "S9": "5 In (1 at 2.63, 2 at 2.76 and 2 at 2.82 Å)", "S11": "3 In (1 at 2.59 and 2 at 2.66 Å) and 2 Sn at 3.09 Å", "S12": "4 In (3 at 2.62 and 1 at 2.64 Å)", "S13": "3 In (1 at 2.64 and 2 at 2.91 Å) and 2 Sn at 2.73 Å", "S14": "5 In (1 at 2.59, 2 at 2.70 and 2 at 2.83 Å)"}, "shortest_distances_of_other_pairs_Å": {"In–Sn": 3.54, "Sn–Sn": 3.91}, "lowest_mixture_of_other_formulas": [{"formula": "In2S3", "space_group": "I4_1/amd", "share_of_atoms": 0.733, "formation_energy_eV_per_atom": -0.767, "structure_is_from": "the Materials Project"}, {"formula": "In4SnS4", "space_group": "Pa-3", "share_of_atoms": 0.24, "formation_energy_eV_per_atom": -0.658, "structure_is_from": "the Materials Project"}, {"formula": "SnS", "space_group": "Pnma", "share_of_atoms": 0.027, "formation_energy_eV_per_atom": -0.488, "structure_is_from": "the Materials Project"}], "energy_above_that_mixture_meV_per_atom": 25}, "measured": ["Measured on In5Sn0.5S7 (alloy, monoclinic): density 4.88 g/cm³ (X-ray)."], "notes_on_the_results": {"notes": ["DFT reaches this structure both by itself and after a learned potential has taken the relaxation's first steps. No distortion of lower symmetry was looked for, except any that an order of spins or orbitals brings, so the crystal may be unstable against one.", "The crystal's relaxation moved far from the starting structure.", "Through its 3 to 6 S, each In shares a face with 0 to 1 Sn, edges with 0 to 9 In and 0 to 1 Sn, and corners with 2 to 7 In (In–S–In 101 to 179°) and 0 to 2 Sn. Through its 5 S, Sn shares a face with 1 In, edges with 1 In and 2 Sn, and corners with 10 In.", "The formation energy is relative to tetragonal In, grey Sn and orthorhombic S₈.", "No moments survive from a start with parallel spins.", "The band gap is indirect, from the zone-boundary point k = (0.5, 0, −0.5) to the zone-boundary point k = (0, 0, 0.5). The least direct gap lies at a point near k = (0.01, 0, 0.2). Here k is in the reciprocal axes of the conventional cell."]}, "run_times": {"relaxation_and_ground_state": ["The learned potential PET-MAD, first guess at the structure, which DFT may not use (25 atoms): 13 s on 4 vCPUs (AMD EPYC).", "r²SCAN single point, 3 runs (25 atoms): from 14 s (15 k-points) to 72 s (80 k-points) on 4 vCPUs, summing to 2.4 min.", "r²SCAN single point (25 atoms, 16 k-points, spin-polarised): 28 s on 16 vCPUs (AMD EPYC).", "r²SCAN relaxation, 2 runs (25 atoms, 10 steps): 50 s (16 k-points) and 85 s (15 k-points) on 4 vCPUs.", "r²SCAN single point with band energies, 2 runs (25 atoms, 16 k-points): 3 s (bands at 44 k-points) and 4 s (bands at 69 k-points) on one H100 GPU.", "r²SCAN single point with band energies (25 atoms, 16 k-points, bands at 10 k-points): 33 s on 4 vCPUs (Intel Xeon 6975P-C).", "r²SCAN+SOC single point with band energies (25 atoms, 15 k-points, bands at 13 k-points): 47 s on 16 vCPUs (Intel Xeon).", "Together these used 42 vCPU-minutes and 7 s of an H100."]}}